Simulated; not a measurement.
{"formula": "RbAuPSe2S", "space_group": "C2/m", "property": "effective masses", "method": {"name": "r²SCAN+rVV10 without spin–orbit coupling or phonons, as the bare bands' conductivity masses, averaged over each edge's carriers at 300 K", "program": "The DFT code and BoltzTraP2 26.3.1", "known_error": "In our tests against HSE06 with spin–orbit coupling, r²SCAN's mean masses were 8% off for the electrons of 12 semiconductors and 13% off for the holes of nine, which were mostly too light."}, "notes": ["A carrier's mass is the harmonic mean over directions.", "The distance to the next band is the least at one k-point, among the states within 0.1 eV of the edge.", "Spin–orbit coupling on its heavy atoms can change the masses markedly.", "Coordinates of k are in the reciprocal axes of the conventional cell.", "The remaining notes are on the crystal's structure and ground state.", "The gap in r²SCAN+rVV10 is typically 20 to 30% too narrow, by our tests."], "values": {"electron_mass_mₑ": 0.37, "electron_masses_by_direction_mₑ": {"along b": 0.19, "along c": 0.48, "normal to the bc plane": 1.6}, "electron_density_of_states_mass_mₑ": 0.74, "effective_density_of_conduction_states_at_300_K_per_cm3": 1.6e+19, "conduction_bottom_at": "near k = (0.3, 0, −0.5)", "distance_to_the_next_conduction_band_eV": 0.47, "hole_mass_mₑ": 0.89, "hole_masses_by_direction_mₑ": {"along b": 0.44, "at 2° from [10−1]": 1.6, "at 23° from [101]": 2.0}, "hole_density_of_states_mass_mₑ": 1.7, "effective_density_of_valence_states_at_300_K_per_cm3": 5.5e+19, "valence_top_at": "near k = (0.38, 0, −0.23)", "distance_to_the_next_valence_band_eV": 0.17}, "structure": {"cell": {"a": 12.181, "b": 7.193, "c": 8.1, "beta": 114.34}, "sites": [["Rb", "4i", 0.2019, 0, 0.7566], ["Au", "4g", 0, 0.2364, 0], ["P", "4i", 0.476, 0, 0.3495], ["Se", "8j", 0.0737, 0.2451, 0.3261], ["S", "4i", 0.2988, 0, 0.2124]], "relaxed_in": "r²SCAN+rVV10", "starting_structure": "a calculated one from the Open Quantum Materials Database"}, "ground_state": {"method": "r²SCAN+rVV10", "program": "dft", "energy_above_hull_meV_per_atom": 1, "magnetic_order": "none"}, "run_times": {"this_property": ["r²SCAN+rVV10 single point with band energies, 6 runs (12 atoms, 30 k-points): from 9 s (bands at 48 k-points) to 36 s (bands at 320 k-points) on 16 vCPUs, summing to 2.4 min.", "r²SCAN+rVV10 single point with band energies (12 atoms, 30 k-points, bands at 2 k-points): 8 s on 4 vCPUs (AMD EPYC).", "BoltzTraP2, band interpolation and Boltzmann transport (12 atoms, 4 bands, 718 irreducible k-points): 26 s on 4 vCPUs (AMD EPYC).", "Together these used 40 vCPU-minutes."]}}